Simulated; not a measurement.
{"formula": "SrSn2Te3", "space_group": "P-3m1", "property": "infrared spectrum", "method": {"name": "r²SCAN+rVV10, from the harmonic vibrations at Γ and the Born charges, with the response to a field in r²SCAN", "program": "dft", "known_error": "In our tests of r²SCAN on 200 measured infrared and Raman lines of 41 crystals, half of the frequencies were within 1.6% and nine in ten within 7%, soft ones worst, but no intensity was compared with a measurement."}, "notes": ["By symmetry, the optical modes are 2A1g + 2Eg, seen in Raman spectra alone; and 3A2u + 3Eu, seen in infrared spectra alone.", "Only a few kinds of bond are examined in naming a mode's motion, so it may also stretch others.", "The lines are at their harmonic, transverse frequencies. Stability away from Γ wasn't calculated. Intensities are areas, averaged over directions and for a mole of the formula as it's written. A relative one has the largest as 100, and is null where symmetry forbids the line. Brackets give the direction of the field that is absorbed. Only the main shares of the kinetic energy are given.", "The values leave out spin–orbit coupling.", "The remaining notes are on the crystal's structure and ground state.", "Without spin–orbit coupling, a narrow gap in r²SCAN+rVV10 of a compound of Sb, Te, Hg or Tl can be too wide as well as too narrow.", "With spin–orbit coupling a gap in r²SCAN+rVV10 is usually too narrow, so it needn't be nearer the real one than the gap without."], "values": {"infrared_active_lines": 6, "strongest_line_cm-1": 35, "its_intensity_km_per_mol": 1379, "total_intensity_km_per_mol": 2765, "highest_polar_longitudinal_frequency_cm-1": 161, "lines": [{"frequency_cm-1": 35, "symmetry": "Eu (⊥ c)", "relative_intensity": 100, "raman_active": false, "kinetic_energy": "Sn 64%, Te 26%"}, {"frequency_cm-1": 56, "symmetry": "Eg", "relative_intensity": null, "raman_active": true, "kinetic_energy": "Sn 84%, Te 16%"}, {"frequency_cm-1": 85, "symmetry": "A1g", "relative_intensity": null, "raman_active": true, "kinetic_energy": "Te 60%, Sn 40%"}, {"frequency_cm-1": 86, "symmetry": "Eu (⊥ c)", "relative_intensity": 36, "raman_active": false, "kinetic_energy": "Te 77%, Sr 20%"}, {"frequency_cm-1": 88, "symmetry": "A2u (∥ c)", "relative_intensity": 10, "raman_active": false, "kinetic_energy": "Te 68%, Sn 28%"}, {"frequency_cm-1": 90, "symmetry": "Eg", "relative_intensity": null, "raman_active": true, "kinetic_energy": "Te 84%, Sn 16%"}, {"frequency_cm-1": 99, "symmetry": "A2u (∥ c)", "relative_intensity": 32, "raman_active": false, "kinetic_energy": "Te 55%, Sr 27%, Sn 19%", "motion": "stretches Sr–Te"}, {"frequency_cm-1": 116, "symmetry": "Eu (⊥ c)", "relative_intensity": 18, "raman_active": false, "kinetic_energy": "Sr 57%, Te 43%", "motion": "stretches Sr–Te"}, {"frequency_cm-1": 137, "symmetry": "A1g", "relative_intensity": null, "raman_active": true, "kinetic_energy": "Sn 60%, Te 40%"}, {"frequency_cm-1": 145, "symmetry": "A2u (∥ c)", "relative_intensity": 4, "raman_active": false, "kinetic_energy": "Sr 58%, Te 23%, Sn 19%", "motion": "stretches Sr–Te"}]}, "structure": {"cell": {"a": 4.564, "c": 11.264}, "sites": [["Sr", "1a", 0, 0, 0], ["Sn", "2d", "1/3", "2/3", 0.3404], ["Te", "1b", 0, 0, 0.5], ["Te", "2d", "1/3", "2/3", 0.8222]], "relaxed_in": "r²SCAN+rVV10", "starting_structure": "a calculated one from the Open Quantum Materials Database"}, "ground_state": {"method": "r²SCAN+rVV10", "program": "dft", "energy_above_hull_meV_per_atom": 48, "magnetic_order": "none"}, "notes_on_the_results": {"notes": ["The Born charges, as means over directions and each element's atoms, are 2.88 for Sr, 4.81 for Sn and −4.16 for Te. A line's dipole needn't follow from the mean Born charges, since their principal values run from 2.13 to 4.38 for Sr, from 2.97 to 5.73 for Sn and from −5.08 to −2.45 for Te.", "The remaining notes are on the crystal's structure and ground state.", "Another structure of this formula, one from Alexandria in space group Immm, lies 8 meV per atom below the crystal."]}, "run_times": {"this_property": ["r²SCAN+rVV10 finite-difference Γ-point phonons with their ground state, 2 runs (6 atoms): 21 s (144 k-points) and 1.8 min (605 k-points) on 16 vCPUs.", "r²SCAN DFPT permittivity and Born charges with their ground state (6 atoms, 144 k-points, further k-points of its own for the field's response): 65 s on 16 vCPUs (Intel Xeon).", "Together these used 52 vCPU-minutes."]}}